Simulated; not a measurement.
{"formula": "AgPd3Cl8", "space_group": "C2/m", "property": "relaxed structure and formation energy", "method": {"name": "r²SCAN+rVV10", "program": "dft", "known_error": "On crystals of molecules or chains in our tests, it missed measured formation enthalpies by 0.07 eV per atom and volumes by 3% on average. Its competing phases and elements may have used any of our builds. Put on one zero, their energies agreed within 0.13 meV per atom in nine of ten, but about one magnetic run in fifty ended in another state."}, "notes": ["DFT took every step of the relaxation. No distortion of lower symmetry was looked for, except any that an order of spins or orbitals brings, so the crystal may be unstable against one.", "The hull is built from a list of measured and predicted phases of these elements, in the same method. Most of those were relaxed by a learned potential and then loosely by DFT, which in a few left the potential's cell as it was.", "In our tests the cohesive energies of 22 transition metals missed by 0.4 eV per atom on average, and a compound carries its elements' errors in proportion.", "A label such as Pd1 counts that element's sites, in the structure's order.", "The formation energy is relative to fcc Ag, fcc Pd (ferromagnetic in r²SCAN+rVV10, unlike the real metal; the moments lower that metal by about 10 meV per Pd atom) and Cl₂ molecules.", "Our list of phases has no other structure of this formula, so none was compared.", "Its gap is called direct or indirect in the zone of the magnetic cell, which is twice as large as the crystal's primitive cell and folds its bands.", "Without a U, the gap in r²SCAN+rVV10 of a compound with moments on an open d shell can be several times too narrow.", "r²SCAN+rVV10 can choose the wrong magnetic order, or give one to a crystal that really has none."], "caution": "Some of these results are doubtful; see the notes after them.", "structure": {"cell": {"a": 13.595, "b": 6.821, "c": 6.635, "beta": 114.78}, "sites": [["Ag", "2a", 0, 0, 0], ["Pd", "2b", 0, 0.5, 0], ["Pd", "4e", 0.25, 0.25, 0], ["Cl", "4i", 0.2671, 0, 0.2499], ["Cl", "4i", 0.2062, 0, 0.739], ["Cl", "8j", -0.0349, 0.2643, 0.7301]], "relaxed_in": "r²SCAN+rVV10", "before_relaxation": {"source": "a calculated one from the Alexandria database", "space_group": "C2/m", "cell": {"a": 16.608, "b": 6.822, "c": 6.956, "beta": 104.1}, "sites": [["Ag", "2a", 0, 0, 0], ["Pd", "2b", 0, 0.5, 0], ["Pd", "4e", 0.25, 0.25, 0], ["Cl", "4i", 0.2095, 0, 0.1872], ["Cl", "4i", 0.2467, 0, 0.7688], ["Cl", "8j", 0.0117, 0.2658, 0.7682]]}}, "values": {"formation_energy_eV_per_atom": -0.64, "energy_above_hull_meV_per_atom": 56, "cohesive_energy_eV_per_atom": 2.89, "band_gap_eV": 0.2, "gap_is_direct": false, "least_direct_gap_eV": 0.31, "density_g_per_cm3": 4.23, "volume_Å3_per_atom": 23.28, "magnetic_order": "antiferromagnetic", "kind_of_order_is_decided_in_this_method": true, "net_moment_μB_per_formula_unit": 0.0, "dimensions_of_bonding": 1, "is_polar": false, "nearest_neighbours_Å": {"Pd–Cl": 2.3, "Ag–Cl": 2.44}, "neighbours": {"Ag": "6 Cl (4 at 2.44 and 2 at 3.30 Å) [AgCl₄ square, angles 85 to 95°; 2 more Cl at 3.86 Å]", "Pd1": "4 Cl at 2.30 Å [PdCl₄ square]", "Pd2": "4 Cl at 2.32 Å [PdCl₄ square, angles 85 to 95°]", "Cl1": "2 Pd at 2.32 Å (95° apart) and 1 Ag at 3.30 Å", "Cl2": "2 Pd at 2.32 Å (94° apart)", "Cl3": "1 Pd at 2.30 Å and 1 Ag at 2.44 Å (Pd–Cl–Ag 92°)"}, "shortest_distances_of_other_pairs_Å": {"Ag–Pd": 3.41, "Pd–Pd": 3.41}, "lowest_mixture_of_other_formulas": [{"formula": "PdCl2", "space_group": "P2_1/c", "share_of_atoms": 0.625, "formation_energy_eV_per_atom": -0.712, "structure_is_from": "the Materials Project"}, {"formula": "Ag2PdCl6", "space_group": "Pnnm", "share_of_atoms": 0.375, "formation_energy_eV_per_atom": -0.67, "structure_is_from": "OQMD"}], "energy_above_that_mixture_meV_per_atom": 56}, "notes_on_the_results": {"notes": ["The crystal's relaxation moved far from the starting structure.", "Through its 6 Cl, Ag shares edges with 2 Pd, and corners with 4 Pd. Through its 4 Cl, Pd1 shares edges with 2 Ag. Through its 4 Cl, Pd2 shares edges with 2 Pd, and corners with 2 Ag.", "The strongest bonds, judged by their lengths, form chains, and the shortest contact between those is Ag–Cl at 3.30 Å."]}, "run_times": {"relaxation_and_ground_state": ["The learned potential PET-MAD, first guess at the structure, which DFT may not use (12 atoms): 12 s on 4 vCPUs (Intel Xeon).", "r²SCAN+rVV10 single point, 2 runs (12 atoms, spin-polarised): 23 s (32 k-points) and 27 s (30 k-points) on 4 vCPUs (Intel Xeon).", "r²SCAN+rVV10 single point, 41 runs (light settings): from 5 s (12 atoms, 120 k-points) to 50 s (24 atoms, 60 k-points, spin-polarised) on 16 vCPUs (Intel Xeon), summing to 14 min.", "r²SCAN+rVV10 relaxation, 15 runs: from 7 s (12 atoms, 60 k-points, 2 steps) to 96 s (24 atoms, 36 k-points, spin-polarised, 7 steps) on 16 vCPUs (Intel Xeon), summing to 11 min.", "r²SCAN+rVV10 single point with band energies, 3 runs (24 atoms, 72 k-points, spin-polarised): from 83 s (bands at 67 k-points) to 2.5 min (bands at 155 k-points) on 16 vCPUs (Intel Xeon), summing to 5.7 min.", "Together these used 8.1 vCPU-hours."]}}